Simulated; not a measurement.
{"formula": "Hf2SiAs3", "space_group": "P-4m2", "property": "Bader charges", "method": {"name": "r²SCAN, with Bader's analysis of the density", "program": "our DFT code", "known_error": "In our tests on over 100 crystals, our DFT code's and VASP's mean charges of an element differed by 0.01 e in the median, and by about 0.3 e at most, in perchlorates, where our DFT code's match a calculation with all the electrons."}, "notes": ["Sites are numbered by element in the order of the structure's list, and are given only where an element's atoms differ by 0.05 e or more.", "A Bader charge is not an oxidation state: in a salt it's usually smaller, and in an alloy it also counts how the atoms share the space.", "Our own script averages the atoms' charges, and gives any maximum of the density on a bond between two like atoms of a non-metal or metalloid to those atoms.", "Electrons between the atoms, as in an electride, count as an atom's unless the density has a maximum there.", "The values leave out spin–orbit coupling."], "values": {"mean_charges_e": {"Hf": 1.7, "Si": -0.25, "As": -1.05}, "charges_of_unlike_sites_e": {"As1": -0.97, "As2": -1.09}, "mean_basin_volumes_Å3": {"Hf": 13.3, "Si": 16.7, "As": 21.7}}, "structure": {"cell": {"a": 3.644, "c": 8.174}, "sites": [["Hf", "2g", 0, 0.5, 0.2649], ["Si", "1a", 0, 0, 0], ["As", "1b", 0.5, 0.5, 0], ["As", "2g", 0, 0.5, 0.615]], "relaxed_in": "r²SCAN", "starting_structure": "a calculated one from the Materials Project"}, "ground_state": {"method": "r²SCAN", "program": "our DFT code", "energy_above_hull_meV_per_atom": 11, "magnetic_order": "none"}, "run_times": {"this_property": ["Our DFT code, r²SCAN single point with Bader charges (6 atoms, 784 k-points): 24 s on 4 vCPUs (AMD EPYC)."]}}